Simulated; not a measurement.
{"formula": "Ba3CaGe2O8", "space_group": "P-3m1", "property": "Seebeck coefficient against doping and temperature", "of": {"carriers": "electrons"}, "method": {"name": "Boltzmann equation at a constant relaxation time, on HSE06's bands with spin–orbit coupling, as our own script fitted them to its levels and r²SCAN's", "program": "The DFT code and BoltzTraP2 26.3.1", "known_error": "In our only tests with gaps over 1 eV in r²SCAN, on three oxides and TiCoSb, whose gaps reach 2.2 eV, it fell short of all 14 measured coefficients, typically by a third."}, "notes": ["BoltzTraP2 interpolated the bands from 61 k-points that symmetry leaves distinct, and misses further points near the edges by about 2 meV.", "Each mass is that of one parabolic band with as many electrons and the same conductivity or Seebeck coefficient.", "The values without an axis are for grains of all orientations side by side.", "While one sign of carrier conducts, the coefficient depends on how the relaxation time changes with energy, and not on its length. The second set of values has scattering in proportion to the density of states, which in doped crystals missed measurements by more, nearly always falling short, and sometimes had the wrong sign.", "The highest power factor is sought among the dopings of 10¹⁷ to 10²¹ per cm³ that give the coefficient the carriers' own sign, and leave the Fermi level within 0.5 eV of the gap.", "Doping only moves the Fermi level in the static crystal's bands, which is crude at 10²¹ per cm³. Phonon drag and polarons are left out, and whether the crystal can be so doped or so heated isn't calculated.", "The remaining notes are on the crystal's structure and ground state.", "The gap in r²SCAN is typically 20 to 30% too narrow, by our tests."], "caution": "Some of these results are doubtful; see the notes after them.", "values": {"net_doping_per_cm3": [1e+18, 1e+19, 1e+20, 1e+21], "seebeck_coefficient_microvolt_per_K": {"300 K": [-375, -187, -56, null], "600 K": [-465, -271, -105, null], "900 K": [-519, -323, -145, null]}, "seebeck_coefficient_with_scattering_by_density_of_states_microvolt_per_K": {"300 K": [-326, -146, -33, null], "600 K": [-416, -223, -69, null], "900 K": [-467, -272, -100, null]}, "seebeck_coefficient_by_axis_microvolt_per_K": {"a": {"300 K": [-375, -188, -56, null], "600 K": [-466, -272, -106, null], "900 K": [-520, -324, -145, null]}, "c": {"300 K": [-374, -186, -55, null], "600 K": [-464, -270, -104, null], "900 K": [-518, -322, -143, null]}}, "conductivity_over_relaxation_time_1e18_per_ohm_m_s": {"300 K": [0.069, 0.69, 6.4, null], "600 K": [0.067, 0.67, 6.3, null], "900 K": [0.065, 0.64, 6.1, null]}, "conductivity_over_relaxation_time_by_axis_1e18_per_ohm_m_s": {"a": {"300 K": [0.07, 0.69, 6.5, null], "600 K": [0.068, 0.67, 6.4, null], "900 K": [0.066, 0.65, 6.3, null]}, "c": {"300 K": [0.068, 0.67, 6.2, null], "600 K": [0.065, 0.65, 6.1, null], "900 K": [0.062, 0.62, 5.9, null]}}, "fermi_level_above_the_conduction_band_bottom_eV": {"300 K": [-0.05, 0.03, 0.19, null], "600 K": [-0.15, -0.02, 0.17, null], "900 K": [-0.27, -0.09, 0.15, null]}, "conductivity_mass_in_electron_masses": {"300 K": [0.41, 0.41, 0.44, null], "600 K": [0.42, 0.42, 0.45, null], "900 K": [0.44, 0.44, 0.46, null]}, "seebeck_mass_in_electron_masses": {"300 K": [0.4, 0.4, 0.41, null], "600 K": [0.4, 0.4, 0.41, null], "900 K": [0.41, 0.41, 0.42, null]}, "highest_power_factor_over_relaxation_time_1e10_W_per_m_K2_s": {"300 K": 2.6, "600 K": 7.2, "900 K": 13}, "doping_at_that_power_factor_per_cm3": {"300 K": 2e+19, "600 K": 6e+19, "900 K": 1e+20}, "seebeck_coefficient_at_that_power_factor_microvolt_per_K": {"300 K": -131, "600 K": -135, "900 K": -135}, "gap_of_these_bands_eV": 5.99}, "structure": {"cell": {"a": 5.895, "c": 7.492}, "sites": [["Ba", "1a", 0, 0, 0], ["Ba", "2d", "1/3", "2/3", 0.3403], ["Ca", "1b", 0, 0, 0.5], ["Ge", "2d", "1/3", "2/3", 0.7861], ["O", "2d", "1/3", "2/3", 0.0158], ["O", "6i", 0.1744, 0.8256, 0.692]], "relaxed_in": "r²SCAN", "starting_structure": "a calculated one from the Alexandria database"}, "ground_state": {"method": "r²SCAN", "program": "dft", "energy_above_hull_meV_per_atom": 0, "magnetic_order": "none"}, "notes_on_the_results": {"notes": ["The bands are r²SCAN's, corrected by a fit to HSE06's own levels at 36 k-points. Near the edges the fit misses a point that is left out of it by about 2 meV, on average.", "The bands have a gap of 5.99 eV, against a gap of 5.05 eV in r²SCAN with spin–orbit coupling.", "Within 0.3 eV of their bottom, the conduction bands have minima at Γ (one valley).", "A null Seebeck coefficient at one doping is where the Fermi level would lie over 0.5 eV beyond the gap, which wasn't calculated."]}, "run_times": {"this_property": ["r²SCAN+SOC single point with band energies, 5 runs (14 atoms, 48 k-points): from 8 s (bands at 6 k-points) to 27 s (bands at 31 k-points) on 16 vCPUs, summing to 74 s.", "Gaussian-process model of a hybrid's correction to the bands, 3 runs: 1 to 2 s each on 4 vCPUs, summing to 5 s.", "HSE06+SOC single point with band energies, 2 runs (14 atoms, 18 k-points, light settings): 2.9 min (bands at 12 k-points) and 5.0 min (bands at 18 k-points) on 16 vCPUs (Intel Xeon).", "BoltzTraP2, band interpolation and Boltzmann transport (14 atoms, 16 bands, 61 irreducible k-points): 8 s on 4 vCPUs (AMD EPYC).", "BoltzTraP2, band interpolation and search for valleys (14 atoms, 16 bands, 61 irreducible k-points): 3 s on 4 vCPUs (AMD EPYC).", "Together these used 2.4 vCPU-hours."]}}